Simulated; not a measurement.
{"material": "amorphous Si₈₅Ca₁₅ oxide", "nominal_atomic_percent": {"Ca": 5.26, "O": 64.91, "Si": 29.82}, "how_its_cells_were_made": "The learned potential PET-MAD-S 1.6 cooled 6 melts of about 101 atoms (starting temperature 4000 to 4400 K) at 88 to 97 K/ps, with its pressure corrected to DFT's, to 45% of their starting temperature, and then to 300 K in a few ps. VASP, in r²SCAN+rVV10 without spin, then relaxed each glass's atoms and volume at 0 K. Springs kept the hot anions from pairing. So fast a quench leaves more disorder than a real glass has, and the composition may really crystallise or unmix.", "cell": "Number 2 of 6. One cell's values scatter about the glass's.", "atoms_in_the_cell": {"Ca": 5, "O": 65, "Si": 30}, "structure": {"method": "A learned potential's quench, last relaxed in r²SCAN+rVV10 by our DFT code.", "cubic_cell_side_angstrom": 11.563, "positions_angstrom": {"Ca": [[10.97, 0.71, 3.83], [4.32, 3.75, 11.09], [10.33, 6.84, 7.46], [2.36, 1.69, 1.61], [0.64, 8.89, 2.44]], "O": [[0.54, 10.04, 9.97], [4.51, 10.64, 1.74], [5.41, 8.05, 8.94], [0.84, 5.45, 1.62], [2.92, 10.45, 11.1], [8.41, 1.87, 3.43], [9.7, 9.19, 9.77], [10.87, 2.56, 5.54], [11.35, 10.12, 4.24], [2.57, 10.86, 8.53], [10.05, 2.96, 8.05], [0.6, 4.27, 4.03], [3.65, 4.88, 7.82], [8.28, 3.01, 5.86], [6.1, 8.53, 6.39], [3.11, 6.83, 3.3], [5.49, 6.67, 2.05], [10.78, 8.59, 6.43], [8.17, 3.2, 9.74], [4.42, 1.88, 0.83], [2.45, 5.84, 5.61], [7.21, 9.22, 10.36], [6.43, 6.8, 11.06], [1.44, 6.2, 8.06], [9.31, 0.84, 9.39], [3.67, 7.99, 5.64], [9.68, 1.15, 1.3], [2.42, 8.32, 9.5], [5.99, 4.48, 0.62], [7.82, 4.46, 3.7], [3.4, 5.59, 1.05], [6.14, 6.08, 7.46], [8.55, 3.49, 1.39], [7.05, 1.27, 1.09], [10.1, 5.2, 2.69], [5.23, 4.42, 5.8], [6.07, 2.61, 4.27], [0.61, 0.83, 0.65], [7.94, 7.86, 8.2], [10.64, 5.15, 6.11], [5.06, 9.64, 4.15], [1.46, 1.39, 3.78], [1.33, 3.89, 6.67], [7.95, 6.07, 1.53], [11.37, 3.01, 1.84], [10.6, 2.65, 10.8], [1.52, 9.86, 6.33], [3.48, 2.7, 4.86], [2.47, 0.72, 6.23], [5.9, 2.15, 10.37], [5.86, 3.7, 8.38], [5.46, 11.33, 11.1], [4.43, 4.54, 3.28], [1.81, 5.97, 10.67], [8.03, 10.44, 8.13], [4.17, 10.33, 6.57], [11.48, 7.48, 9.62], [11.2, 8.64, 0.49], [9.29, 0.81, 6.75], [2.13, 3.55, 0.18], [3.82, 0.34, 3.88], [4.83, 8.78, 11.44], [2.53, 9.68, 3.12], [1.1, 7.9, 4.65], [7.11, 1.38, 8.12]], "Si": [[4.13, 5.91, 2.46], [6.79, 2.61, 9.12], [0.09, 4.07, 5.58], [8.34, 1.93, 1.77], [5.96, 8.2, 10.48], [8.43, 0.41, 8.08], [9.61, 2.43, 9.55], [2.75, 1.25, 4.71], [11.52, 4.47, 2.56], [4.78, 3.56, 4.51], [4.4, 10.3, 0.19], [3.92, 10.4, 3.24], [2.56, 7.21, 4.77], [9.62, 2.41, 6.57], [5.71, 1.24, 0.18], [2.12, 9.93, 9.77], [7.63, 2.99, 4.37], [1.47, 7.0, 9.49], [8.26, 9.2, 9.14], [8.58, 4.83, 2.31], [11.02, 1.89, 0.65], [1.94, 5.1, 0.48], [2.23, 5.18, 7.05], [5.22, 4.77, 7.35], [0.31, 9.18, 5.46], [11.1, 8.87, 10.51], [6.44, 5.96, 0.9], [2.66, 10.82, 6.91], [4.78, 9.15, 5.66], [6.37, 7.64, 7.7]]}}, "density": {"method": "The volume that VASP's r²SCAN+rVV10 gave after the learned potential's quench.", "known_error": "It was 4% from the measured density (root mean square) in 45 oxide glasses and dense films.", "g_per_cm3": 2.24}, "thermal_conductivity": {"method": "Calculated by the harmonic theory of Allen and Feldman, in r²SCAN+rVV10 without spin, by our plane-wave PAW DFT code. That relaxed the cell's atoms again at its volume, to 0.003 eV/Å, and found its force constants by perturbation theory, at 500 eV and Γ. They were interpolated to 4×4×4 wavevectors, with the long-ranged forces of the Born charges. A mode's diffusivity sums its couplings to the others by the heat flux, and we gave that sum's delta function a Gaussian's standard deviation of 1.4 meV, which is four spacings of the lower half of the modes. The modes have Bose–Einstein statistics, and the structure is frozen at every temperature. Anharmonicity, the long free paths of sound waves, any electrons' heat and a film's interfaces are left out.", "known_error": "It usually reads low, and it failed its check on films. For about 55 bulk oxide glasses at room temperature, it gave a median 0.8 of the measured value, and 0.65 to 1.1 for eight in ten. About a quarter of those were measured as diffusivities, which we multiplied by our own heat capacities. For 19 oxide and nitride films the median was 0.8 too, but that range was 0.5 to 1.6, and it predicted the changes between one laboratory's films no better than assuming none. In–Zn and In–Ga–Zn oxides read 0.45 to 0.75, and no oxide of Hf or Zr could be checked. Other temperatures are nearly unchecked, and the cold values can be much lower still, as Si₃N₄'s was at 100 K.", "cautions": ["Some of these results are doubtful; see the notes after them."], "at_300_k_w_per_m_k": 0.868, "along_x_y_and_z_at_300_k_w_per_m_k": [0.823, 0.737, 1.04], "by_temperature_w_per_m_k": {"100 K": 0.465, "150 K": 0.622, "200 K": 0.73, "250 K": 0.809, "300 K": 0.868, "400 K": 0.949, "500 K": 1.0, "600 K": 1.03}, "notes_on_the_results": {"cautions": ["In this cell, some interpolated modes away from Γ are imaginary, and are left out."]}}, "dielectric_response": {"method": "Perturbation theory in r²SCAN+rVV10 by our DFT code, on a shifted 2×2×2 mesh, with the ions' part from the harmonic modes at Γ. One soft mode can dominate that part in a cell.", "known_error": "These weren't themselves checked against measurements. In 356 oxide cells both constants were a median 2% above those of a method in VASP, whose static constant erred by about 25% against measured oxides. That one was 1.6 to 1.8 times too high for five of nine films with much La or Zr, and only 0.4 to 0.6 of the four highest measured constants, those of Nb₂O₅, SrTa₂O₆, LaLuO₃ and a bismuth borate.", "electronic_dielectric_constant": 2.19, "static_dielectric_constant": 5.23, "mean_born_charges_e": {"Ca": 2.27, "O": -1.62, "Si": 3.14}}, "run_times": ["r²SCAN+rVV10 relaxation, perturbation theory with a field and Allen–Feldman sums in our DFT code (100 atoms): 573 s on 16 vCPUs (AMD EPYC)."]}